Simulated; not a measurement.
{"formula": "Y3Ni4Zn2", "space_group": "C2/m", "property": "orbital make-up of the electronic states", "method": {"name": "r²SCAN, with Löwdin's projections of the states", "program": "our DFT code", "known_error": "In our tests on 61 crystals, our DFT code and VASP agreed within 0.05 eV on a centre and 1 point on a share nine times in ten, but another choice of orbitals often changes a share by 10 to 60% of itself, and typically moves a centre by 0.1 eV, or by 0.3 for an early metal's d and 0.7 for a metal's p."}, "notes": ["Our DFT code projects the states on free atoms' orbitals, made orthogonal by Löwdin's method, and our own script averages over energy, so counts and shares are approximate.", "A shell's centre is the mean energy of the middle 80% of its filled states, over all its element's atoms, and its marks are the means around their 10% and 90% points. Its count includes its share of the bonds, so a formally empty shell has one too.", "In our tests against measurement (in arXiv:1505.05245 and arXiv:2007.11150), r²SCAN put the d states of Zn and Cd 1.6 to 3.2 eV too high.", "Energies are from the Fermi level, and states are counted down to −12 eV, or −17 for Y 4d and Zn 3d. A shell may have gaps between its marks, so its centre is a mean and needn't be a level. Weight in a distant band can pull a mark far out, and the centre too.", "Densities of states are of both spins, and are converged to about 5%, except beside narrow peaks and in dips. Those at the Fermi level are averaged over about 0.1 eV, so beside a steep edge they take in its tail.", "The rest of the states lies in shells that aren't named, such as most elements' outer s, or in no orbital, as between the atoms. Most metals' empty p shells aren't projected on, so their neighbours' counts and shares take in part of that weight.", "The d shell of Y is wide enough to take in part of the neighbours' states, so its weight in the filled states and at the Fermi level can be too high."], "values": {"filled_shells": {"Y 4d": {"electrons_per_atom": 2.3, "centre_eV": -2.2, "lower_mark_eV": -4.9, "upper_mark_eV": -0.3}, "Ni 3d": {"electrons_per_atom": 8.9, "centre_eV": -1.9, "lower_mark_eV": -2.9, "upper_mark_eV": -1.0}, "Zn 3d": {"electrons_per_atom": 9.9, "centre_eV": -7.3, "lower_mark_eV": -7.4, "upper_mark_eV": -7.2}}, "states_at_the_fermi_level_per_eV_per_atom": 0.63, "mean_states_per_eV_per_atom_in_ranges_from_the_fermi_level": {"−1.5 to 0 eV": 1.02, "−0.3 to 0 eV": 0.61, "0 to 0.3 eV": 0.62, "0 to 1.5 eV": 0.69}, "shares_at_the_fermi_level_percent": {"Y 4d": 38, "Ni 3d": 34, "Zn 3d": 1, "the rest": 27}, "states_at_the_fermi_level_per_eV_per_atom_of_its_element": {"Y 4d": 0.73, "Ni 3d": 0.49, "Zn 3d": 0.015}}, "structure": {"cell": {"a": 9.569, "b": 4.089, "c": 8.128, "beta": 98.43}, "sites": [["Y", "2a", 0, 0, 0], ["Y", "4i", 0.3757, 0, 0.6232], ["Ni", "4i", 0.0839, 0, 0.6332], ["Ni", "4i", 0.2672, 0, 0.9169], ["Zn", "4i", 0.3179, 0, 0.2218]], "relaxed_in": "r²SCAN", "starting_structure": "a calculated one from the Alexandria database"}, "ground_state": {"method": "r²SCAN", "program": "our DFT code", "energy_above_hull_meV_per_atom": 15, "magnetic_order": "none"}, "notes_on_the_results": {"notes": ["Within 1.5 eV of the Fermi level the density of states, per eV and atom and averaged over about 0.1 eV, is highest (1.98) at the lower end of that range. Within 1.5 eV of the Fermi level it is lowest (0.57) at +1.15 eV."]}, "run_times": {"this_property": ["Our DFT code, r²SCAN single point with density of states (9 atoms, 500 k-points, 2,592-point k-mesh for the density of states): 48 s on 16 vCPUs (AMD EPYC)."]}}